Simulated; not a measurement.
{"formula": "LiB(OH)4", "space_group": "Pbca", "property": "electric field gradients and quadrupole couplings", "method": {"name": "r²SCAN", "program": "dft", "known_error": "In our tests on 74 crystals, 83 quadrupole couplings of various elements lay typically 10% from the measured ones, and within 25% four times in five, though small ones can be far off."}, "notes": ["The gradients are for atoms at rest. Vzz is the tensor's principal value of largest size. A coupling is the size of eQVzz/h, for the isotope's tabulated quadrupole moment Q (Stone, IAEA, INDC(NDS)-0833, 2021). A site's number counts its element's sites in the structure's order.", "Our tests had no ²H. Where water or a CH₃, NH₃ or NH₄ group turns, a measured coupling is an average, and can be far smaller.", "The remaining notes are on the crystal's structure and ground state.", "The gap in r²SCAN is typically 20 to 30% too narrow, by our tests."], "caution": "Some of these results are doubtful; see the notes after them.", "values": {"sites": {"Li": {"Vzz_1e21_V_per_m2": -0.113, "asymmetry": 0.62, "isotope": "7Li", "quadrupole_coupling_size_MHz": 0.11, "highest_NQR_line_MHz": 0.058}, "H1": {"Vzz_1e21_V_per_m2": 3.26, "asymmetry": 0.09, "isotope": "2H", "quadrupole_coupling_size_MHz": 0.225, "highest_NQR_line_MHz": 0.174}, "H2": {"Vzz_1e21_V_per_m2": 3.24, "asymmetry": 0.11, "isotope": "2H", "quadrupole_coupling_size_MHz": 0.224, "highest_NQR_line_MHz": 0.174}, "H3": {"Vzz_1e21_V_per_m2": 3.56, "asymmetry": 0.1, "isotope": "2H", "quadrupole_coupling_size_MHz": 0.246, "highest_NQR_line_MHz": 0.191}, "H4": {"Vzz_1e21_V_per_m2": 3.84, "asymmetry": 0.08, "isotope": "2H", "quadrupole_coupling_size_MHz": 0.265, "highest_NQR_line_MHz": 0.205}, "B": {"Vzz_1e21_V_per_m2": 0.23, "asymmetry": 0.58, "Vzz_axis": "at 72° to its shortest bond (to O)", "isotope": "11B", "quadrupole_coupling_size_MHz": 0.221, "highest_NQR_line_MHz": 0.117}, "O1": {"Vzz_1e21_V_per_m2": 12.1, "asymmetry": 0.75, "isotope": "17O", "quadrupole_coupling_size_MHz": 7.48, "highest_NQR_line_MHz": 2.06}, "O2": {"Vzz_1e21_V_per_m2": 10.7, "asymmetry": 0.73, "isotope": "17O", "quadrupole_coupling_size_MHz": 6.6, "highest_NQR_line_MHz": 1.83}, "O3": {"Vzz_1e21_V_per_m2": 10.7, "asymmetry": 0.98, "isotope": "17O", "quadrupole_coupling_size_MHz": 6.61, "highest_NQR_line_MHz": 1.75}, "O4": {"Vzz_1e21_V_per_m2": 11.4, "asymmetry": 0.79, "isotope": "17O", "quadrupole_coupling_size_MHz": 7.03, "highest_NQR_line_MHz": 1.93}}}, "structure": {"cell": {"a": 7.851, "b": 8.479, "c": 9.143}, "sites": [["Li", "8c", 0.1295, 0.1259, 0.1982], ["H", "8c", -0.0128, 0.6141, 0.7551], ["H", "8c", 0.0797, 0.2157, 0.9264], ["H", "8c", 0.1048, 0.5343, 0.0871], ["H", "8c", 0.139, 0.6077, 0.4658], ["B", "8c", 0.1716, 0.6622, 0.9076], ["O", "8c", 0.0667, 0.6921, 0.429], ["O", "8c", 0.0738, 0.5578, 0.8123], ["O", "8c", 0.162, 0.2079, 0.8455], ["O", "8c", 0.2085, 0.5797, 0.0458]], "relaxed_in": "r²SCAN", "starting_structure": "a measured one from the Crystallography Open Database"}, "ground_state": {"method": "r²SCAN", "program": "dft", "energy_above_hull_meV_per_atom": 0, "magnetic_order": "none"}, "notes_on_the_results": {"notes": ["By Löwdin's projections, B's p orbital along the axis of Vzz holds 0.58 electrons, and the two across it 0.58 each on average. These counts move charge from anions to cations, so they compare only between sites with like neighbours, and to about 0.03 electron. In our tests an imbalance of under 0.2 electron followed the gradient poorly.", "Where the asymmetry is near 1, Vzz's sign and axis say little."]}, "run_times": {"this_property": ["r²SCAN single point with electric field gradients (80 atoms, 72 k-points): 15 s on 16 vCPUs (AMD EPYC).", "r²SCAN single point (80 atoms, 72 k-points): 26 s on 16 vCPUs (AMD EPYC).", "Together these used 11 vCPU-minutes."]}}